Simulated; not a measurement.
{"formula": "ScZr2Ni2", "space_group": "C2/m", "property": "orbital make-up of the electronic states", "method": {"name": "r²SCAN, with Löwdin's projections of the states", "program": "our DFT code", "known_error": "In our tests on 61 crystals, our DFT code and VASP agreed within 0.05 eV on a centre and 1 point on a share nine times in ten, but another choice of orbitals often changes a share by 10 to 60% of itself, and typically moves a centre by 0.1 eV, or by 0.3 for an early metal's d and 0.7 for a metal's p."}, "notes": ["Our DFT code projects the states on free atoms' orbitals, made orthogonal by Löwdin's method, and our own script averages over energy, so counts and shares are approximate.", "A shell's centre is the mean energy of the middle 80% of its filled states, over all its element's atoms, and its marks are the means around their 10% and 90% points. Its count includes its share of the bonds, so a formally empty shell has one too.", "Energies are from the Fermi level, and states are counted down to −12 eV, or −17 for Sc 3d and Zr 4d. A shell may have gaps between its marks, so its centre is a mean and needn't be a level. Weight in a distant band can pull a mark far out, and the centre too.", "Densities of states are of both spins, and are converged to about 5%, except beside narrow peaks and in dips. Those at the Fermi level are averaged over about 0.1 eV, so beside a steep edge they take in its tail.", "The rest of the states lies in shells that aren't named, such as most elements' outer s, or in no orbital, as between the atoms. Most metals' empty p shells aren't projected on, so their neighbours' counts and shares take in part of that weight.", "The d shell of Sc is wide enough to take in part of the neighbours' states, so its weight in the filled states and at the Fermi level can be too high."], "values": {"filled_shells": {"Sc 3d": {"electrons_per_atom": 1.8, "centre_eV": -1.47, "lower_mark_eV": -3.2, "upper_mark_eV": -0.3}, "Zr 4d": {"electrons_per_atom": 3.2, "centre_eV": -1.97, "lower_mark_eV": -3.9, "upper_mark_eV": -0.3}, "Ni 3d": {"electrons_per_atom": 8.8, "centre_eV": -2.4, "lower_mark_eV": -3.3, "upper_mark_eV": -1.4}}, "states_at_the_fermi_level_per_eV_per_atom": 0.7, "mean_states_per_eV_per_atom_in_ranges_from_the_fermi_level": {"−1.5 to 0 eV": 0.86, "−0.3 to 0 eV": 0.9, "0 to 0.3 eV": 0.75, "0 to 1.5 eV": 0.98}, "shares_at_the_fermi_level_percent": {"Zr 4d": 46, "Sc 3d": 18, "Ni 3d": 14, "the rest": 21}, "states_at_the_fermi_level_per_eV_per_atom_of_its_element": {"Sc 3d": 0.64, "Zr 4d": 0.81, "Ni 3d": 0.25}}, "structure": {"cell": {"a": 12.834, "b": 3.275, "c": 9.042, "beta": 108.37}, "sites": [["Sc", "4i", 0.0951, 0, 0.1633], ["Zr", "4i", 0.3498, 0, 0.12], ["Zr", "4i", 0.3674, 0, 0.5041], ["Ni", "4i", 0.0319, 0, 0.6504], ["Ni", "4i", 0.2436, 0, 0.7229]], "relaxed_in": "r²SCAN", "starting_structure": "a calculated one, made by putting other elements into a structure from the Materials Project or the Crystallography Open Database and relaxing it with the learned potential PET-OMat"}, "ground_state": {"method": "r²SCAN", "program": "our DFT code", "energy_above_hull_meV_per_atom": 38, "magnetic_order": "none"}, "notes_on_the_results": {"notes": ["Within 1.5 eV of the Fermi level the density of states, per eV and atom and averaged over about 0.1 eV, is highest (1.30) at +0.65 eV. Within 1.5 eV of the Fermi level it is lowest (0.70) at the Fermi level."]}, "run_times": {"this_property": ["Our DFT code, r²SCAN single point with density of states (10 atoms, 484 k-points, 3,528-point k-mesh for the density of states): 2.1 min on 16 vCPUs (Intel Xeon)."]}}